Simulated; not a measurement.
{"formula": "LiSn2SbTe4", "space_group": "P2/m", "property": "Mössbauer parameters", "of": {"nucleus": "119Sn"}, "method": {"name": "r²SCAN+rVV10", "program": "dft", "known_error": "In our tests its isomer shifts missed 27 measured ones by 0.12 mm/s on average, and its splittings were typically a quarter off, and too large for tin(II)."}, "notes": ["The parameters are for atoms at rest. Velocities are for the γ ray of 23.87 keV. The splitting has the sign of eQVzz, for the excited level's tabulated quadrupole moment Q of −132 mb (Stone, IAEA, INDC(NDS)-0833, 2021). A site's number counts its element's sites in the structure's order.", "The isomer shift is against CaSnO₃ or SnO₂, from the density at the nucleus by a straight line that is fitted to the measured shifts of 27 sites. How well it ranks similar crystals hasn't been tested.", "Spin–orbit coupling is left out, which can move the gradients at and beside Sn, Sb and Te. In our tests it moved some heavy elements' by next to nothing, and Bi's in Bi₂Se₃ by over half."], "structure": {"cell": {"a": 7.556, "b": 4.393, "c": 7.56, "beta": 109.08}, "sites": [["Li", "1a", 0, 0, 0], ["Sn", "1f", 0, 0.5, 0.5], ["Sn", "1g", 0.5, 0, 0.5], ["Sb", "1e", 0.5, 0.5, 0], ["Te", "2m", 0.2451, 0, 0.7595], ["Te", "2n", 0.2424, 0.5, 0.2392]], "relaxed_in": "r²SCAN+rVV10", "starting_structure": "a calculated one from the Alexandria database"}, "values": {"sites": {"Sn1": {"isomer_shift_mm_per_s": 3.23, "quadrupole_splitting_mm_per_s": 0.11, "Vzz_1e21_V_per_m2": -1.33, "asymmetry": 0.2, "Vzz_axis": "at 32° to its shortest bond (to Te)"}, "Sn2": {"isomer_shift_mm_per_s": 3.58, "quadrupole_splitting_mm_per_s": -0.21, "Vzz_1e21_V_per_m2": 2.44, "asymmetry": 0.48, "Vzz_axis": "towards a neighbouring Te"}}, "mean_isomer_shift_mm_per_s": 3.41}, "ground_state": {"method": "r²SCAN+rVV10", "program": "dft", "energy_above_hull_meV_per_atom": 23, "magnetic_order": "none"}, "notes_on_the_results": {"notes": ["At Sn1, a coarser mesh of k-points changes the quadrupole splitting by 0.01 mm/s.", "By Löwdin's projections, Sn1's valence shell holds 1.80 s and 2.05 p electrons, of which the p orbital along the axis of Vzz holds 0.69 electrons, and the two across it 0.68 each on average; Sn2's valence shell holds 1.91 s and 1.90 p electrons, of which the p orbital along the axis of Vzz holds 0.61 electrons, and the two across it 0.64 each on average. These counts move charge from anions to cations, so they compare only between sites with like neighbours, and to about 0.03 electron. In our tests an imbalance of under 0.2 electron followed the gradient poorly. In a few test crystals an s electron was worth about +3.6 mm/s of shift, and a p electron −0.4."]}, "run_times": {"this_property": ["r²SCAN+rVV10 single point with electric field gradients, 2 runs (8 atoms): 15 s (864 k-points) and 33 s (1,760 k-points) on 16 vCPUs (Intel Xeon).", "r²SCAN+rVV10 single point (8 atoms, 384 k-points): 22 s on 16 vCPUs (Intel Xeon).", "Together these used 19 vCPU-minutes."]}}